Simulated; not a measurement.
{"formula": "Sb8Se3S9", "space_group": "P-1", "property": "core-level binding energy in X-ray photoemission", "of": {"line": "Se 3d5/2"}, "method": {"name": "HSE06 without the valence electrons' spin–orbit coupling, with a core electron taken out of one atom in a supercell of 80 atoms, and the valence electrons relaxed (ΔSCF)", "program": "dft", "known_error": "In our tests without moments, this calculation in HSE06 put 15 measured lines of elements past Ti too low by 0.4 to 2.8 eV, so only differences between one element's crystals should be set against measurements."}, "notes": ["The hole leaves the supercell charged. The DFT code adds 0.14 eV for its periodic images, with the electrons' permittivity of 8.4 to 14.5 that it gives in r²SCAN.", "Counted from the valence band's top, an energy tells as much of that top as of the atom's charge, and a spectrum that is counted from the Fermi level would lie higher.", "The sites of Se are numbered as the structure lists them, and a value without a site is the mean over its atoms.", "The energies are the calculation's own, with no measured line to set their scale. In the supercell, the DFT code's search for a lower state of the electrons was off. Satellites, vibrations and surfaces are left out.", "The remaining notes are on the crystal's structure and ground state.", "The gap in r²SCAN+rVV10 is typically 20 to 30% too narrow, by our tests."], "structure": {"cell": {"a": 7.746, "b": 11.295, "c": 12.222, "alpha": 90.31, "beta": 108.35, "gamma": 90}, "sites": [["Sb", "2i", 0.0511, 0.4671, 0.3536], ["Sb", "2i", 0.113, 0.3342, 0.9701], ["Sb", "2i", 0.1396, 0.8228, 0.5312], ["Sb", "2i", 0.2049, 0.96, 0.1508], ["Sb", "2i", 0.3083, 0.0334, 0.8532], ["Sb", "2i", 0.3606, 0.168, 0.473], ["Sb", "2i", 0.3928, 0.6721, 0.0293], ["Sb", "2i", 0.4448, 0.5336, 0.6462], ["Se", "2i", 0.0186, 0.1958, 0.7832], ["Se", "2i", 0.0961, 0.8691, 0.944], ["Se", "2i", 0.2711, 0.3048, 0.2863], ["S", "2i", 0.0633, 0.0613, 0.3783], ["S", "2i", 0.1461, 0.3757, 0.5458], ["S", "2i", 0.187, 0.5591, 0.1204], ["S", "2i", 0.2284, 0.6893, 0.7044], ["S", "2i", 0.3143, 0.4431, 0.8739], ["S", "2i", 0.3492, 0.6203, 0.4515], ["S", "2i", 0.3983, 0.1231, 0.0468], ["S", "2i", 0.4345, 0.9414, 0.6212], ["S", "2i", 0.4776, 0.8063, 0.2051]], "relaxed_in": "r²SCAN+rVV10", "starting_structure": "an ordered model of a disordered alloy, made by putting other elements into a structure from the Materials Project or the Crystallography Open Database and relaxing it with the learned potential PET-OMat"}, "values": {"binding_energy_from_the_valence_band_top_eV": 52.43, "binding_energy_from_the_valence_band_top_by_site_eV": {"Se1": 52.42, "Se2": 52.44, "Se3": 52.43}, "counted_from": "the valence band's top"}, "ground_state": {"method": "r²SCAN+rVV10", "program": "dft", "energy_above_hull_meV_per_atom": 4, "magnetic_order": "none"}, "notes_on_the_results": {"notes": ["The same calculation in plain r²SCAN gives a mean of 53.64 eV. Part of that difference is the core's own, and alike in all of the element's crystals."]}, "run_times": {"this_property": ["HSE06 single point (40 atoms, 16 k-points): 3.4 min on 16 vCPUs (AMD EPYC).", "r²SCAN DFPT permittivity and Born charges with their ground state (40 atoms, 24 k-points, further k-points of its own for the field's response): 9.4 min on 16 vCPUs (AMD EPYC).", "pydefect, image-charge correction: 2 s on 4 vCPUs (AMD EPYC).", "HSE06 ΔSCF core-level binding energy from a ground state and a spin-polarised core-hole run, 3 runs (80 atoms, 8 k-points): 1.9 to 3.4 h each on 32 vCPUs, summing to 8.1 h.", "r²SCAN+rVV10 single point (40 atoms, 16 k-points): 18 s on 16 vCPUs (AMD EPYC).", "r²SCAN single point (40 atoms, 16 k-points): 23 s on 16 vCPUs (AMD EPYC).", "r²SCAN ΔSCF core-level binding energy from a ground state and a spin-polarised core-hole run, 3 runs (80 atoms, 8 k-points): 7.2 to 8.7 min each on 16 vCPUs (AMD EPYC), summing to 25 min.", "Together these used 270 vCPU-hours."]}}